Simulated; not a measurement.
{"formula": "CaIrZn", "space_group": "C2/m", "property": "optical response and colour of a metal", "method": {"name": "r²SCAN", "program": "dft", "known_error": "In our tests on 21 metals, its reflectance near 633 nm missed the measured one by 4 percentage points in the median, but by 19 to 28 in copper, TiN and AuAl₂, and in an earlier test by 38 in VN."}, "notes": ["The spectrum is that of independent particles, without local fields or spin–orbit coupling. The free electrons' damping isn't calculated, but taken as 0.1 eV. The transitions between bands are smeared by 0.1 eV, and their lifetimes, which would smooth peaks and dips, are left out.", "A reflectance is a flat surface's at normal incidence, and the colour is that of its mirror reflection in daylight. They and ε are means over polarisations. The film is free-standing and has that mean ε, and the sunlight is AM1.5G. The sphere is far smaller than the wavelength, and a value for a range is a mean over photon energy.", "The lowest plasmon is taken as the first energy at which ε₁ rises through zero with an ε₂ under 2, or under 5 if that zero is sharp. The strongest peak of energy loss can lie far higher. Over 8 eV ε₁ often grazes zero, so the plasmon can be many eV wide, and another zero could have counted. Its energy hasn't been tested against measurement."], "structure": {"cell": {"a": 10.49, "b": 4.207, "c": 7.127, "beta": 128.32}, "sites": [["Ca", "4i", 0.0723, 0, 0.3168], ["Ir", "4i", 0.3602, 0, 0.3126], ["Zn", "4i", 0.2912, 0, 0.8995]], "relaxed_in": "r²SCAN", "starting_structure": "a calculated one, made by putting other elements into a structure from the Materials Project or the Crystallography Open Database and relaxing it with the learned potential PET-OMat"}, "values": {"unscreened_plasma_energy_of_free_electrons_eV": 2.55, "least_unscreened_plasma_energy_over_polarisations_eV": 1.91, "polarisation_of_plasmon_and_onset": "in the direction in which the crystal conducts best", "lowest_plasmon_eV": 11.99, "interband_onset_eV": null, "reflectance_percent": {"450 nm": 51, "550 nm": 52, "633 nm": 50, "650 nm": 50}, "permittivity_at_633_nm": {"ε1": 7.1, "ε2": 20}, "interband_ε2": {"0.5 eV": 27, "0.75 eV": 28, "1 eV": 25, "1.25 eV": 22, "1.5 eV": 20, "2 eV": 21, "3 eV": 13, "5 eV": 5.6}, "colour_CIELAB": {"L*": 77, "a*": -2, "b*": 1, "C*": 2}, "sunlight_absorbed_by_an_opaque_piece_percent": 49, "daylight_through_a_10_nm_film_percent": 22, "width_of_hyperbolic_range_eV": 0.0, "absorption_of_a_small_sphere_in_water_um2_per_um3": {"400 to 700 nm": 13, "700 to 1350 nm": 4.7}, "mean_interband_ε2_from_800_to_2500_nm": 24}, "ground_state": {"method": "r²SCAN", "program": "dft", "energy_above_hull_meV_per_atom": 58, "magnetic_order": "none"}, "notes_on_the_results": {"notes": ["The free electrons' plasma energy is 2.55 eV (3.1 nearly perpendicular to the ab plane, 2.4 along b and 1.9 at 3° from a). The plasmon is given for light polarised in the direction in which the crystal conducts best. That polarisation's ε₁ first rises through zero at 0.61 eV, but with an ε₂ of 45 that is too damped to count as a plasmon. The lowest zero that is sharp, or has little loss, is the plasmon at 11.99 eV.", "For light polarised in the direction in which the crystal conducts best, the ε₂ of the transitions between bands is already over 1 at 0.3 eV, the lowest energy that is looked at, so no onset is given. A clear window, in which it stays under 1 just above the plasmon, is looked for only where the plasmon lies under 5 eV.", "At 633 nm, by axis, ε is −3.5 + 22i at 59° from c, 12 + 11i at 21° from a and 13 + 28i along b. Depending on the polarisation, the reflectance runs from 38 to 58%, a contrast of 20 points.", "The absorption of a small sphere of it in water has no strong, clear peak between 0.5 and 5 eV, but rises to 95 μm² per μm³ by 5 eV. The sphere's plasmon needs ε₁ near −3.5 and a small ε₂.", "From 1.51 eV to 4.15 eV, ε₁ is negative for one polarisation and positive for another, and that is the widest of several such stretches. But to count as hyperbolic it has to be larger in size than ε₂ in both, and no such range is 0.05 eV wide. Within that stretch it comes nearest at 3.07 eV, where ε is −6.8 + 14i along b and 5.5 + 11i at 5° from a.", "The remaining notes are on the crystal's structure and ground state.", "Another structure of this formula, one from Alexandria in space group Imma, lies 34 meV per atom below the crystal."]}, "run_times": {"this_property": ["r²SCAN single point with independent-particle optics (6 atoms, 525 k-points, 96 bands, k·p interpolation between the k-points): 1.8 min on 4 vCPUs (AMD EPYC)."]}}